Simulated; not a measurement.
{"formula": "CsAgAsSe3", "space_group": "C2/m", "property": "electric field gradients and quadrupole couplings", "method": {"name": "r²SCAN+rVV10", "program": "dft", "known_error": "In our tests on 74 crystals, 83 quadrupole couplings of various elements lay typically 10% from the measured ones, and within 25% four times in five, though small ones can be far off."}, "notes": ["The gradients are for atoms at rest. Vzz is the tensor's principal value of largest size. A coupling is the size of eQVzz/h, for the isotope's tabulated quadrupole moment Q (Stone, IAEA, INDC(NDS)-0833, 2021). A site's number counts its element's sites in the structure's order.", "The remaining notes are on the crystal's structure and ground state.", "r²SCAN+rVV10 puts Cu's and Ag's filled d levels too high, so such a compound's gap is typically 0.6 to 1.1 eV too narrow, and can close."], "structure": {"cell": {"a": 12.626, "b": 7.533, "c": 8.683, "beta": 118.43}, "sites": [["Cs", "4i", 0.2088, 0, 0.7361], ["Ag", "4g", 0, 0.2164, 0], ["As", "4i", 0.4648, 0, 0.3371], ["Se", "4i", 0.2594, 0, 0.1875], ["Se", "8j", 0.0618, 0.243, 0.3162]], "relaxed_in": "r²SCAN+rVV10", "starting_structure": "a calculated one from the Alexandria database"}, "values": {"sites": {"Cs": {"Vzz_1e21_V_per_m2": 4.48, "asymmetry": 0.24, "isotope": "133Cs", "quadrupole_coupling_size_MHz": 0.372, "highest_NQR_line_MHz": 0.079}, "Ag": {"Vzz_1e21_V_per_m2": -19.2, "asymmetry": 0.26}, "As": {"Vzz_1e21_V_per_m2": -1.97, "asymmetry": 0.09, "Vzz_axis": "towards a neighbouring Se", "isotope": "75As", "quadrupole_coupling_size_MHz": 14.8, "highest_NQR_line_MHz": 7.4}, "Se1": {"Vzz_1e21_V_per_m2": 54.3, "asymmetry": 0.12}, "Se2": {"Vzz_1e21_V_per_m2": 47.0, "asymmetry": 0.63}}}, "ground_state": {"method": "r²SCAN+rVV10", "program": "dft", "energy_above_hull_meV_per_atom": 47, "magnetic_order": "none"}, "notes_on_the_results": {"notes": ["By Löwdin's projections, As's p orbital along the axis of Vzz holds 0.95 electrons, and the two across it 0.99 each on average. These counts move charge from anions to cations, so they compare only between sites with like neighbours, and to about 0.03 electron. In our tests an imbalance of under 0.2 electron followed the gradient poorly."]}, "run_times": {"this_property": ["r²SCAN+rVV10 single point with electric field gradients (12 atoms, 5×5×5 k-mesh): 21 s on 16 vCPUs (Intel Xeon).", "r²SCAN+rVV10 single point (12 atoms, 5×5×5 k-mesh): 26 s on 16 vCPUs (Intel Xeon).", "Together these used 13 vCPU-minutes."]}}